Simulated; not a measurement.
{"material": "amorphous Ti₀.₇Ta₀.₃O₂.₁₅ on GaN", "family": "amorphous insulators on GaN and silicon carbide", "design": {"channel": "GaN", "host": "Ti", "guest": "Ta", "share": 0.3, "nitrogen": 0}, "what": "one cell of amorphous Ti₀.₇Ta₀.₃O₂.₁₅", "formula": "Ta10Ti23O71", "method": "Quenched from the melt with the learned potential PET-MAD, which also gave the vibrations, and relaxed with its cell in r²SCAN (our DFT code). The gap with vibrations is from one snapshot, so its difference from the gap at rest is noisy. A gap is at Γ. It passes over one filled level for every 20 anions, and up to as many empty ones that are spread over fewer than ten atoms. The number of empty levels that are passed over is 0 in r²SCAN, 0 in HSE06, and in dielectric-dependent PBE0 0 at rest and 2 in the snapshot. So those four gaps may not all end on the same level. With no empty level passed over in each, and the same filled ones, the gaps would be 3.29, 4.47, 4.99 and 4.78 eV. Our DFT code is version 0.2.0, and VASP is version 6.6.1, in our patched build r10. PET-MAD gives forces in two ways, as the gradient of its energy and by a quicker direct prediction, which needn't agree with it. This cell was quenched with the gradient, and the glasses in the method's own check against measurements with the direct forces. The optical permittivity is from r²SCAN in VASP.", "check_against_measurements": {"summary": "Barriers for holes were compared with 18 photoemission values from three groups, mostly of simple oxides on GaN. A change of insulator within one group's values was 0.63 eV off, against 1.03 eV for predicting no change, but among the metal oxides alone it was hardly better than predicting no change. Barriers for electrons failed the same check (1.6 eV off, no better than no change), and oxynitrides, the interface's own dipole and the other properties are unchecked.", "properties": {"barrier for holes": {"bar": "missed, with an error in a change of 0.63 eV, where 0.5 was allowed and predicting no change gives 1.03", "least_change_taken_as_resolved": "0.65 eV"}}, "failed": {"barrier for electrons": "an error in a change of 1.63 eV, against a bar of 0.50 and 1.60 for predicting no change"}}, "known_limit": "Against 12 measured cases on GaN and SiC, ten of this method's conduction edges were within about 0.8 eV, as often high as low. MgO's was about 3 eV too low, and that of an oxide of Al and Ti 1.5 eV too high. So a change in the barrier for electrons between insulators was no better than predicting none.", "caveats": ["By our own rule, a cell is partly crystallised if its cations' strongest Bragg peak is over half a perfect crystal's. Glassy ones have 0.15 to 0.4 of it, and some lie between.", "The hybrid's gaps of these glasses can miss those of real films by about 2 eV either way. Silica's is 9.9 eV against a measured 8.9 (Afanas'ev and Stesmans, 2000), and MgO's barriers on GaN are 2.3 eV for holes and 0.1 for electrons, against a measured 1.2 and 2.8 (Supardan and colleagues, 2019)."], "quench_ps": 14.1, "partly_crystallised": false, "density_g_cm3": 4.665, "optical_permittivity_zz": 4.459, "gap_ev": {"r2scan": 3.295, "hse06": 4.466, "dielectric_dependent_pbe0": 4.989, "dielectric_dependent_pbe0_with_vibrations": 4.995}, "cations": {"Ta": {"anions_around": 5.8, "median_bond_angstrom": 1.989}, "Ti": {"anions_around": 5.174, "median_bond_angstrom": 1.907}}, "largest_force_left_ev_angstrom": 0.038, "structure_from_learned_potential": {"lattice_angstrom": [[11.326, 0.0, 0.0], [0.0, 11.326, 0.0], [0.0, 0.0, 11.326]], "sites_fractional": [["O", 0.0419, 0.0466, 0.2533], ["Ta", 0.7376, 0.3957, 0.5955], ["Ti", 0.9156, 0.608, 0.5748], ["Ti", 0.9647, 0.5048, 0.2788], ["O", 0.1169, 0.388, 0.863], ["O", 0.4308, 0.3235, 0.387], ["O", 0.8702, 0.7667, 0.5769], ["Ti", 0.5557, 0.9393, 0.1244], ["Ta", 0.8827, 0.327, 0.0792], ["Ti", 0.2742, 0.5645, 0.3623], ["O", 0.871, 0.3696, 0.8997], ["O", 0.6309, 0.6151, 0.2988], ["Ti", 0.1919, 0.5333, 0.6227], ["Ti", 0.127, 0.7668, 0.7559], ["O", 0.2423, 0.4348, 0.4762], ["O", 0.7503, 0.1477, 0.8441], ["O", 0.2742, 0.74, 0.3261], ["O", 0.7155, 0.2994, 0.0408], ["Ti", 0.1812, 0.8104, 0.4589], ["O", 0.7423, 0.2618, 0.4873], ["Ti", 0.4352, 0.1672, 0.7595], ["Ta", 0.4908, 0.8975, 0.6477], ["O", 0.8746, 0.4752, 0.6742], ["O", 0.5288, 0.241, 0.8682], ["O", 0.3704, 0.036, 0.6552], ["O", 0.3032, 0.4411, 0.2402], ["O", 0.3586, 0.5018, 0.6488], ["O", 0.0028, 0.1567, 0.488], ["O", 0.4243, 0.6679, 0.1374], ["Ti", 0.0236, 0.0013, 0.3997], ["O", 0.7457, 0.562, 0.5261], ["O", 0.4103, 0.8922, 0.4951], ["Ti", 0.4561, 0.5514, 0.0232], ["O", 0.8086, 0.0249, 0.6515], ["O", 0.6556, 0.8152, 0.1295], ["O", 0.2699, 0.5568, 0.0162], ["O", 0.6154, 0.9958, 0.5162], ["Ti", 0.2519, 0.9323, 0.995], ["O", 0.6144, 0.0681, 0.0448], ["O", 0.6244, 0.5646, 0.0578], ["O", 0.4597, 0.8852, 0.2594], ["O", 0.8299, 0.6926, 0.0236], ["Ti", 0.4173, 0.3869, 0.5268], ["O", 0.8505, 0.1583, 0.1512], ["O", 0.428, 0.5672, 0.4124], ["O", 0.9666, 0.5481, 0.4412], ["Ta", 0.7156, 0.6598, 0.1518], ["O", 0.5483, 0.0294, 0.7627], ["O", 0.2951, 0.1753, 0.8436], ["Ta", 0.1598, 0.227, 0.9232], ["O", 0.2014, 0.6429, 0.5001], ["O", 0.6298, 0.0275, 0.2596], ["Ti", 0.3137, 0.0682, 0.504], ["O", 0.429, 0.1001, 0.3988], ["O", 0.4731, 0.5837, 0.8636], ["O", 0.0377, 0.195, 0.8013], ["O", 0.9433, 0.9346, 0.0492], ["O", 0.2446, 0.6455, 0.7498], ["O", 0.3752, 0.1726, 0.1719], ["Ti", 0.8484, 0.1503, 0.5433], ["O", 0.1514, 0.0674, 0.0103], ["O", 0.2067, 0.8619, 0.864], ["O", 0.057, 0.3527, 0.3427], ["O", 0.0376, 0.835, 0.4023], ["O", 0.0505, 0.6219, 0.669], ["Ti", 0.9965, 0.0694, 0.103], ["Ti", 0.3449, 0.7913, 0.1875], ["Ti", 0.1121, 0.3081, 0.4771], ["Ti", 0.6822, 0.1563, 0.1603], ["O", 0.8699, 0.263, 0.6586], ["O", 0.0113, 0.4517, 0.095], ["Ta", 0.4344, 0.3086, 0.2147], ["O", 0.1264, 0.5645, 0.2532], ["O", 0.7558, 0.8984, 0.8929], ["Ta", 0.5902, 0.6172, 0.4604], ["O", 0.86, 0.6172, 0.2352], ["Ta", 0.7596, 0.8818, 0.5384], ["O", 0.5758, 0.4482, 0.5326], ["O", 0.9833, 0.7847, 0.8324], ["O", 0.0094, 0.2233, 0.0308], ["Ta", 0.9808, 0.3506, 0.7704], ["O", 0.2174, 0.3125, 0.0566], ["O", 0.8558, 0.993, 0.4403], ["Ti", 0.8828, 0.8193, 0.9496], ["O", 0.6687, 0.3744, 0.7391], ["O", 0.0875, 0.391, 0.6266], ["O", 0.2333, 0.2026, 0.4981], ["O", 0.4113, 0.909, 0.0426], ["O", 0.4555, 0.4021, 0.0698], ["O", 0.2063, 0.8396, 0.112], ["Ti", 0.7102, 0.0021, 0.7855], ["O", 0.5116, 0.6932, 0.5986], ["O", 0.6611, 0.8576, 0.6815], ["O", 0.5976, 0.2673, 0.2314], ["Ti", 0.5242, 0.9786, 0.3851], ["Ti", 0.412, 0.641, 0.7316], ["Ta", 0.1841, 0.4664, 0.1154], ["O", 0.1534, 0.8405, 0.6187], ["O", 0.4361, 0.2664, 0.6353], ["O", 0.6626, 0.7813, 0.447], ["O", 0.191, 0.9811, 0.4365], ["O", 0.4145, 0.8093, 0.7589], ["O", 0.8522, 0.3869, 0.2293], ["Ti", 0.6808, 0.2826, 0.879]]}, "structure_after_r2scan": {"lattice_angstrom": [[11.315, 0.09, -0.041], [0.09, 11.175, 0.062], [-0.041, 0.062, 11.393]], "sites_fractional": [["O", 0.044, 0.0486, 0.251], ["Ta", 0.738, 0.3972, 0.5983], ["Ti", 0.9166, 0.6073, 0.5717], ["Ti", 0.9651, 0.5035, 0.2771], ["O", 0.119, 0.3923, 0.8612], ["O", 0.431, 0.3193, 0.3857], ["O", 0.8702, 0.7678, 0.5706], ["Ti", 0.5517, 0.944, 0.1278], ["Ta", 0.8819, 0.33, 0.0763], ["Ti", 0.2713, 0.5659, 0.3601], ["O", 0.8737, 0.3752, 0.9002], ["O", 0.6329, 0.6173, 0.3015], ["Ti", 0.193, 0.531, 0.6218], ["Ti", 0.126, 0.7657, 0.7539], ["O", 0.2421, 0.4344, 0.4741], ["O", 0.75, 0.1488, 0.8427], ["O", 0.2713, 0.7423, 0.3255], ["O", 0.7152, 0.3015, 0.0381], ["Ti", 0.1795, 0.8114, 0.459], ["O", 0.742, 0.2632, 0.4886], ["Ti", 0.4347, 0.1639, 0.7575], ["Ta", 0.4923, 0.8909, 0.6501], ["O", 0.8739, 0.4798, 0.6767], ["O", 0.5262, 0.2392, 0.8671], ["O", 0.369, 0.0314, 0.6582], ["O", 0.3046, 0.4406, 0.239], ["O", 0.3603, 0.4987, 0.6467], ["O", 0.0032, 0.1582, 0.4863], ["O", 0.4212, 0.6657, 0.1415], ["Ti", 0.0211, 0.0043, 0.3975], ["O", 0.7448, 0.564, 0.5271], ["O", 0.4087, 0.889, 0.4983], ["Ti", 0.4561, 0.5507, 0.0247], ["O", 0.8096, 0.0243, 0.6505], ["O", 0.6556, 0.8182, 0.1325], ["O", 0.2688, 0.559, 0.0154], ["O", 0.6114, 0.0009, 0.5202], ["Ti", 0.2511, 0.9297, 0.9909], ["O", 0.6145, 0.0707, 0.0475], ["O", 0.6224, 0.5662, 0.0619], ["O", 0.4584, 0.8849, 0.2606], ["O", 0.83, 0.6879, 0.026], ["Ti", 0.4183, 0.3854, 0.5234], ["O", 0.8504, 0.1585, 0.1484], ["O", 0.4269, 0.5677, 0.4125], ["O", 0.9679, 0.5395, 0.4419], ["Ta", 0.7163, 0.661, 0.1535], ["O", 0.549, 0.0258, 0.7643], ["O", 0.2953, 0.176, 0.8427], ["Ta", 0.1614, 0.2282, 0.9239], ["O", 0.2027, 0.6434, 0.4996], ["O", 0.6275, 0.0297, 0.2625], ["Ti", 0.3132, 0.0645, 0.5067], ["O", 0.4236, 0.0959, 0.3984], ["O", 0.474, 0.5754, 0.8646], ["O", 0.037, 0.197, 0.8059], ["O", 0.9454, 0.932, 0.048], ["O", 0.2457, 0.6429, 0.7492], ["O", 0.3887, 0.164, 0.1711], ["Ti", 0.8499, 0.1524, 0.544], ["O", 0.152, 0.0663, 0.0098], ["O", 0.207, 0.8609, 0.8596], ["O", 0.062, 0.3493, 0.3362], ["O", 0.036, 0.8363, 0.4004], ["O", 0.0514, 0.6209, 0.6669], ["Ti", 0.9973, 0.0688, 0.101], ["Ti", 0.3434, 0.793, 0.1871], ["Ti", 0.1126, 0.3096, 0.4753], ["Ti", 0.6826, 0.1572, 0.1626], ["O", 0.8704, 0.2669, 0.6587], ["O", 0.0115, 0.4548, 0.0956], ["Ta", 0.4359, 0.3053, 0.2144], ["O", 0.1271, 0.5663, 0.2531], ["O", 0.7569, 0.8973, 0.8944], ["Ta", 0.588, 0.6181, 0.4598], ["O", 0.8618, 0.6237, 0.241], ["Ta", 0.757, 0.8855, 0.5367], ["O", 0.5762, 0.4475, 0.5299], ["O", 0.9827, 0.7801, 0.8327], ["O", 0.0108, 0.2257, 0.032], ["Ta", 0.9814, 0.3555, 0.7715], ["O", 0.2196, 0.3115, 0.0583], ["O", 0.8536, 0.9972, 0.439], ["Ti", 0.8849, 0.8151, 0.9502], ["O", 0.6671, 0.3787, 0.7401], ["O", 0.0894, 0.3899, 0.6263], ["O", 0.2338, 0.2037, 0.5046], ["O", 0.4092, 0.9091, 0.0443], ["O", 0.4566, 0.3991, 0.0688], ["O", 0.2042, 0.8354, 0.1061], ["Ti", 0.712, 0.0017, 0.7845], ["O", 0.5117, 0.6936, 0.6014], ["O", 0.6647, 0.8552, 0.6816], ["O", 0.6018, 0.2751, 0.2321], ["Ti", 0.5235, 0.9744, 0.388], ["Ti", 0.4126, 0.6365, 0.7331], ["Ta", 0.1844, 0.4679, 0.1146], ["O", 0.1496, 0.8417, 0.6179], ["O", 0.4409, 0.2616, 0.6322], ["O", 0.6537, 0.7889, 0.4466], ["O", 0.1879, 0.9836, 0.4365], ["O", 0.4176, 0.8055, 0.7645], ["O", 0.8501, 0.3909, 0.2257], ["Ti", 0.6756, 0.2838, 0.879]]}, "run_times": ["r²SCAN and HSE06 on the channel's crystal in our DFT code (4 atoms): 11 s on 16 vCPUs (Intel Xeon).", "melt and quench of the insulator on the channel with PET-MAD, 10 runs (284 atoms): 554 to 1,378 s each on 16 vCPUs (AMD EPYC, Intel Xeon).", "r²SCAN relaxation of the stack in our DFT code, 10 runs (374 atoms): 378 to 1,864 s each on 16 vCPUs (Intel Xeon).", "melt, quench and vibrations of the glass with PET-MAD, on its energy's gradient, 6 runs (104 atoms): 3,385 to 3,578 s each on 4 vCPUs (AMD EPYC).", "r²SCAN relaxation of the glass in our DFT code, 6 runs (104 atoms): 181 to 881 s each on 16 vCPUs (AMD EPYC, Intel Xeon).", "levels of the glass in our DFT code, once with HSE06 and twice with dielectric-dependent PBE0, 6 runs (104 atoms): 277 to 481 s each on 16 vCPUs (AMD EPYC, Intel Xeon)."]}